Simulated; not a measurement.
{"formula": "TaFeAl", "space_group": "Imma", "property": "altermagnetism and spin splitting", "method": {"name": "r²SCAN", "program": "dft", "known_error": "Its classing of a given order agreed with a second analysis for all 137 antiferromagnets in our tests, so it is as sure as the calculated order and structure."}, "notes": ["The values leave out spin–orbit coupling.", "The remaining notes are on the crystal's structure and ground state.", "r²SCAN puts the magnetic metals Cr, Fe and Co too low in energy beside many of their compounds, so one that has been made can seem unstable, most of all where that element is among its competing phases.", "r²SCAN can give a metal moments that are too large, or that the real one lacks, and can choose the wrong order."], "caution": "The crystal's structure or ground state is in some doubt; see the notes after the results.", "values": {"is_altermagnet": false, "largest_spin_moment_within_a_sphere_μB": 2.25, "best_other_order_less_best_altermagnet_meV_per_magnetic_atom": -172}, "structure": {"cell": {"a": 4.888, "b": 5.021, "c": 6.99}, "sites": [["Ta", "4e", 0, 0.25, 0.6265], ["Fe", "4c", 0.25, 0.25, 0.25], ["Al", "4a", 0, 0, 0]], "relaxed_in": "r²SCAN", "starting_structure": "a calculated one from the Alexandria database"}, "ground_state": {"method": "r²SCAN", "program": "dft", "energy_above_hull_meV_per_atom": 1, "magnetic_order": "antiferromagnetic"}, "notes_on_the_results": {"notes": ["In the calculated order, spins are parallel out to 2.44 Å, and opposed in half of the Fe–Fe pairs at 4.30 Å and in none at 4.89 Å. The real crystal's pattern can be another.", "It isn't an altermagnet, since a translation takes one spin's atoms to the other's, which makes the two spins' bands the same at every k-point. Of the orders that were searched, the best altermagnet lies 172 meV per Fe higher. That compares the best order of each sort on the structure and k-points of the search's rougher runs, and so leaves out what each gains by relaxing.", "The remaining notes are on the crystal's structure and ground state.", "In its magnetic order, a distortion shifts atoms by up to 0.01 Å, which is averaged out in the structure that is given."]}}